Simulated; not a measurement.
{"formula": "Rb2HfMoN4", "space_group": "I-4", "property": "effective masses", "method": {"name": "r²SCAN without spin–orbit coupling or phonons, as the bare bands' conductivity masses, averaged over each edge's carriers at 300 K", "program": "The DFT code and BoltzTraP2 26.3.1", "known_error": "In our tests against HSE06 with spin–orbit coupling, r²SCAN's mean masses were 8% off for the electrons of 12 semiconductors and 13% off for the holes of nine, which were mostly too light."}, "notes": ["A carrier's mass is the harmonic mean over directions.", "The distance to the next band is the least at one k-point, among the states within 0.1 eV of the edge.", "Coordinates of k are in the reciprocal axes of the conventional cell.", "The remaining notes are on the crystal's structure and ground state.", "One of its competing phases is an azide, and r²SCAN makes azides too stable beside N₂. So an azide can seem stable though the real one would release energy by giving off N₂.", "The gap in r²SCAN is typically 20 to 30% too narrow, by our tests."], "values": {"electron_mass_mₑ": 0.76, "electron_masses_by_direction_mₑ": {"in the ab plane": 0.63, "along c": 1.4}, "electron_density_of_states_mass_mₑ": 1.2, "effective_density_of_conduction_states_at_300_K_per_cm3": 3.3e+19, "conduction_bottom_at": "near k = (0, 0, 0.38)", "distance_to_the_next_conduction_band_eV": 0.45, "hole_mass_mₑ": 1.0, "hole_masses_by_direction_mₑ": {"in the ab plane": 0.89, "along c": 1.5}, "hole_density_of_states_mass_mₑ": 1.7, "effective_density_of_valence_states_at_300_K_per_cm3": 5.7e+19, "valence_top_at": "Γ", "distance_to_the_next_valence_band_eV": 0.0}, "structure": {"cell": {"a": 6.016, "c": 8.68}, "sites": [["Rb", "2a", 0, 0, 0], ["Rb", "2c", 0, 0.5, 0.25], ["Hf", "2b", 0, 0, 0.5], ["Mo", "2d", 0, 0.5, 0.75], ["N", "8g", 0.0944, 0.2637, 0.6296]], "relaxed_in": "r²SCAN", "starting_structure": "a calculated one from the Open Quantum Materials Database"}, "ground_state": {"method": "r²SCAN", "program": "dft", "energy_above_hull_meV_per_atom": 8, "magnetic_order": "none"}, "notes_on_the_results": {"notes": ["Two bands meet at the valence top, to within 5 meV."]}, "run_times": {"this_property": ["r²SCAN single point with band energies, 2 runs (8 atoms, 4×4×4 k-mesh): 9 s (bands at 52 k-points) and 9 s (bands at 117 k-points) on 4 vCPUs (Intel Xeon).", "r²SCAN single point with band energies, 4 runs (8 atoms, 4×4×4 k-mesh): from 6 s (bands at 255 k-points) to 16 s (bands at 237 k-points) on 16 vCPUs (Intel Xeon), summing to 41 s.", "BoltzTraP2, band interpolation and Boltzmann transport (8 atoms, 4 bands, 629 irreducible k-points): 24 s on 4 vCPUs (Intel Xeon).", "Together these used 14 vCPU-minutes."]}}